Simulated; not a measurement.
{"material": "Mo₀.₅W₀.₅Se₂ on HfS₂", "family": "stacked monolayers of transition-metal dichalcogenides", "design": {"first": "HfS2", "second": "Mo0.5W0.5Se2"}, "what": "The band offsets of one monolayer on another. The barrier for an electron is the second sheet's conduction edge less the first's, and for a hole the first's valence edge less the second's. Where a sheet's two faces are of different elements, the one named last faces the other sheet. A polar sheet's free structure may be given either way up. No sheet's stability was tested. Structures are Cartesian, in Å.", "method": "Each free sheet is relaxed in r²SCAN+rVV10 within its structure type, after a rough relaxation in PBEsol. Its band edges against the vacuum are HSE06's, with r²SCAN's shift by spin–orbit coupling. A slightly strained common cell, relaxed in r²SCAN+rVV10, adds the dipole that joining makes. It stands for a twisted or incommensurate stack, on which the spacing and binding depend. The sheets' mixing of states and screening of each other are left out, as are excitons, and an alloy is one ordered cell. All is in VASP, without spin polarisation.", "check_against_measurements": {"summary": "Five measured barriers for electrons, all between dichalcogenides of Mo, W or Pt, were missed by 0.07 eV on average, and the difference between two that share a sheet by 0.13 eV, against 0.29 for predicting no change. Three are differences of excitons' energies that neglect their binding, so are probably too small (Baranowski 2017, Catanzaro 2023, Zhao 2024), one is converted from a valence offset (Li 2021, with Goryca 2019's gaps), and the only one from tunnelling spectra was missed by 0.26 eV (Zhang 2025). No polar sheet, no sheet of Zr, Hf or Pd, and no gap or binding energy was checked.", "properties": {"barrier for electrons": {"bar": "missed, with only five measured junctions and four independent changes, where it asks for six of each (their error in a change was 0.13 eV, against 0.29 for predicting none)", "least_change_taken_as_resolved": "0.3 eV"}}, "failed": {"barrier for holes": "an error in a change of 1.12 eV, against a bar of 0.35 and 1.07 for predicting no change, mostly through three doubtful measurements among nine"}}, "first": {"name": "HfS2", "formula": "HfS2", "structure_type": "octahedra, like CdI₂", "edges_against_the_facing_vacuum_eV": {"r2SCAN": {"valence": -6.692, "conduction": -5.065}, "HSE06": {"valence": -6.999, "conduction": -4.911}, "HSE06_with_spin_orbit_shift": {"valence": -6.925, "conduction": -4.918}}, "edges_in_this_cell's_zone": ["Γ", "M"], "gap_eV": 2.007, "least_direct_gap_eV": 2.883, "vacuum_rise_from_far_to_facing_side_eV": 0.0, "before_relaxing": {"symbols": ["S", "Hf", "S"], "cell": [[3.6465, 0.0, 0.0], [-1.82325, 3.157962, 0.0], [0.0, 0.0, 16.877623]], "positions": [[-0.0, 2.105308, 7.0], [0.0, 0.0, 8.438812], [1.82325, 1.052654, 9.877623]]}, "relaxed": {"symbols": ["S", "Hf", "S"], "cell": [[3.628752, 0.0, 0.0], [-1.814376, 3.142591, 0.0], [0.0, 0.0, 16.875097]], "positions": [[-0.0, 2.095061, 7.0], [-0.0, 0.0, 8.437548], [1.814376, 1.04753, 9.875097]]}}, "second": {"name": "Mo0.5W0.5Se2", "formula": "MoWSe4", "structure_type": "trigonal prisms, with the metals ordered in a 2×2 cell", "edges_against_the_facing_vacuum_eV": {"r2SCAN": {"valence": -5.431, "conduction": -3.841}, "HSE06": {"valence": -5.625, "conduction": -3.689}, "HSE06_with_spin_orbit_shift": {"valence": -5.459, "conduction": -3.7}}, "edges_in_this_cell's_zone": ["K", "K"], "gap_eV": 1.759, "least_direct_gap_eV": 1.759, "vacuum_rise_from_far_to_facing_side_eV": -0.0, "before_relaxing": {"symbols": ["Se", "Mo", "Se", "Se", "Mo", "Se", "Se", "W", "Se", "Se", "W", "Se"], "cell": [[6.7072, 0.0, 0.0], [-3.3536, 5.808606, 0.0], [0.0, 0.0, 17.349461]], "positions": [[-0.0, 1.936202, 7.0], [0.0, 0.0, 8.674731], [-0.0, 1.936202, 10.349461], [-1.6768, 4.840505, 7.0], [-1.6768, 2.904303, 8.674731], [-1.6768, 4.840505, 10.349461], [3.3536, 1.936202, 7.0], [3.3536, 0.0, 8.674731], [3.3536, 1.936202, 10.349461], [1.6768, 4.840505, 7.0], [1.6768, 2.904303, 8.674731], [1.6768, 4.840505, 10.349461]]}, "relaxed": {"symbols": ["Se", "Mo", "Se", "Se", "Mo", "Se", "Se", "W", "Se", "Se", "W", "Se"], "cell": [[6.614551, 0.000337, 0.0], [-3.306984, 5.727864, 0.0], [0.0, 0.0, 17.327171]], "positions": [[0.001063, 1.909902, 7.0], [0.004813, 0.002779, 8.663585], [0.001063, 1.909902, 10.327171], [-1.652429, 4.773834, 7.0], [-1.648679, 2.866711, 8.663585], [-1.652429, 4.773834, 10.327171], [3.306635, 1.909087, 7.002465], [-0.004978, 5.72499, 8.663585], [3.306635, 1.909087, 10.324706], [1.653143, 4.773019, 7.002465], [1.648514, 2.861058, 8.663585], [1.653143, 4.773019, 10.324706]]}}, "alignment": "type II, with electrons in HfS₂ and holes in Mo₀.₅W₀.₅Se₂, 0.59 eV apart", "barriers_from_first_into_second_eV": {"electron": 1.168, "hole": -1.415}, "stack": {"principal_strains": [[0.0056, 0.0055], [-0.0054, -0.0055]], "spacing_A": 3.433, "rigid_binding_meV_per_A2": 15.63, "rise_of_second_sheet_by_the_dipole_eV": -0.05, "before_relaxing": {"symbols": ["S", "Hf", "S", "S", "Hf", "S", "S", "Hf", "S", "S", "Hf", "S", "S", "Hf", "S", "S", "Hf", "S", "S", "Hf", "S", "S", "Hf", "S", "S", "Hf", "S", "S", "Hf", "S", "S", "Hf", "S", "S", "Hf", "S", "S", "Hf", "S", "Se", "Mo", "Se", "Se", "Mo", "Se", "Se", "W", "Se", "Se", "W", "Se", "Se", "Mo", "Se", "Se", "Mo", "Se", "Se", "W", "Se", "Se", "W", "Se", "Se", "Mo", "Se", "Se", "Mo", "Se", "Se", "W", "Se", "Se", "W", "Se", "Se", "Mo", "Se", "Se", "Mo", "Se", "Se", "W", "Se", "Se", "W", "Se"], "cell": [[13.156577, 0.0, 0.0], [-6.577701, 11.393592, 0.0], [0.0, 0.0, 23.541268]], "positions": [[-1.5176, 9.056444, 7.0], [-3.035591, 10.517161, 8.437548], [-3.541719, 8.472158, 9.875097], [2.024511, 8.180014, 7.0], [0.506519, 9.640731, 8.437548], [0.000391, 7.595728, 9.875097], [5.566621, 7.303584, 7.0], [4.048629, 8.764301, 8.437548], [3.542502, 6.719298, 9.875097], [9.108731, 6.427154, 7.0], [7.59074, 7.887871, 8.437548], [7.084612, 5.842868, 9.875097], [-0.505736, 5.550724, 7.0], [-2.023727, 7.011441, 8.437548], [-2.529855, 4.966438, 9.875097], [3.036374, 4.674294, 7.0], [1.518383, 6.135011, 8.437548], [1.012255, 4.090007, 9.875097], [6.578485, 3.797864, 7.0], [5.060493, 5.258581, 8.437548], [4.554365, 3.213577, 9.875097], [10.120595, 2.921434, 7.0], [8.602603, 4.382151, 8.437548], [8.096475, 2.337147, 9.875097], [0.506128, 2.045003, 7.0], [-1.011864, 3.50572, 8.437548], [11.638586, 1.460717, 9.875097], [4.048238, 1.168573, 7.0], [2.530247, 2.62929, 8.437548], [2.024119, 0.584287, 9.875097], [7.590348, 0.292143, 7.0], [6.072357, 1.75286, 8.437548], [-1.011472, 11.101448, 9.875097], [4.554757, 10.809305, 7.0], [9.614467, 0.87643, 8.437548], [2.530638, 10.225018, 9.875097], [-5.05971, 9.932874, 7.0], [0.0, 0.0, 8.437548], [6.072748, 9.348588, 9.875097], [3.59838, 3.967309, 16.541268], [3.594651, 5.864032, 14.877683], [3.59838, 3.967309, 13.214097], [5.242805, 1.118911, 16.541268], [5.239077, 3.015634, 14.877683], [5.242805, 1.118911, 13.214097], [0.310929, 3.968287, 16.538803], [3.604385, 0.173026, 14.877683], [0.310929, 3.968287, 13.216562], [1.955355, 1.119889, 16.538803], [1.95996, 3.021424, 14.877683], [1.955355, 1.119889, 13.216562], [0.309529, 9.664105, 16.541268], [0.305801, 11.560828, 14.877683], [0.309529, 9.664105, 13.214097], [1.953954, 6.815707, 16.541268], [1.950226, 8.71243, 14.877683], [1.953954, 6.815707, 13.214097], [-2.977921, 9.665083, 16.538803], [0.315534, 5.869821, 14.877683], [-2.977921, 9.665083, 13.216562], [-1.333496, 6.816685, 16.538803], [-1.328891, 8.718219, 14.877683], [-1.333496, 6.816685, 13.216562], [10.176668, 3.967309, 16.541268], [10.17294, 5.864032, 14.877683], [10.176668, 3.967309, 13.214097], [11.821094, 1.118911, 16.541268], [11.817365, 3.015634, 14.877683], [11.821094, 1.118911, 13.214097], [6.889218, 3.968287, 16.538803], [10.182674, 0.173026, 14.877683], [6.889218, 3.968287, 13.216562], [8.533643, 1.119889, 16.538803], [8.538248, 3.021424, 14.877683], [8.533643, 1.119889, 13.216562], [6.887818, 9.664105, 16.541268], [6.884089, 11.560828, 14.877683], [6.887818, 9.664105, 13.214097], [8.532243, 6.815707, 16.541268], [8.528515, 8.71243, 14.877683], [8.532243, 6.815707, 13.214097], [3.600367, 9.665083, 16.538803], [6.893823, 5.869821, 14.877683], [3.600367, 9.665083, 13.216562], [5.244793, 6.816685, 16.538803], [5.249398, 8.718219, 14.877683], [5.244793, 6.816685, 13.216562]]}, "relaxed": {"symbols": ["S", "Hf", "S", "S", "Hf", "S", "S", "Hf", "S", "S", "Hf", "S", "S", "Hf", "S", "S", "Hf", "S", "S", "Hf", "S", "S", "Hf", "S", "S", "Hf", "S", "S", "Hf", "S", "S", "Hf", "S", "S", "Hf", "S", "S", "Hf", "S", "Se", "Mo", "Se", "Se", "Mo", "Se", "Se", "W", "Se", "Se", "W", "Se", "Se", "Mo", "Se", "Se", "Mo", "Se", "Se", "W", "Se", "Se", "W", "Se", "Se", "Mo", "Se", "Se", "Mo", "Se", "Se", "W", "Se", "Se", "W", "Se", "Se", "Mo", "Se", "Se", "Mo", "Se", "Se", "W", "Se", "Se", "W", "Se"], "cell": [[13.156577, 0.0, 0.0], [-6.577701, 11.393592, 0.0], [0.0, 0.0, 23.633354]], "positions": [[-1.518408, 9.055422, 7.000438], [-3.03601, 10.517291, 8.430064], [-3.542606, 8.471096, 9.861718], [2.023956, 8.18077, 7.000437], [0.506386, 9.640723, 8.430085], [0.001288, 7.596155, 9.862549], [5.567021, 7.302527, 7.0], [4.049007, 8.764461, 8.430231], [3.543949, 6.718808, 9.861794], [9.108186, 6.428537, 7.001411], [7.590519, 7.887984, 8.430842], [7.082585, 5.84297, 9.864398], [-0.504608, 5.551069, 7.000403], [-2.023888, 7.011155, 8.430264], [-2.529218, 4.968194, 9.85937], [3.035932, 4.673566, 7.001437], [1.518393, 6.135037, 8.430278], [1.014963, 4.090248, 9.856669], [6.578622, 3.798163, 7.0008], [5.060562, 5.258486, 8.430858], [4.557317, 3.211011, 9.861606], [10.119456, 2.921906, 7.000066], [8.602254, 4.382118, 8.430764], [8.096743, 2.340701, 9.861915], [0.506205, 2.045187, 7.00021], [-1.011928, 3.505334, 8.430274], [11.637004, 1.462695, 9.854246], [4.048948, 1.169277, 7.00011], [2.530089, 2.629192, 8.430553], [2.024576, 0.582247, 9.855267], [7.591455, 0.291825, 7.001481], [6.072381, 1.753266, 8.430502], [-1.012114, 11.100978, 9.861393], [4.554364, 10.808915, 7.00017], [9.61485, 0.876529, 8.43045], [2.528743, 10.225627, 9.860967], [-5.059854, 9.932319, 7.000159], [6.6e-05, 1.9e-05, 8.430485], [6.069856, 9.346813, 9.858766], [3.598622, 3.96796, 16.632364], [3.594269, 5.865017, 14.961309], [3.597034, 3.969831, 13.290528], [5.243423, 1.119203, 16.632401], [5.238377, 3.016234, 14.961216], [5.242382, 1.121737, 13.289422], [0.309868, 3.967709, 16.630275], [3.605304, 0.173708, 14.962614], [0.307399, 3.967502, 13.29866], [1.955346, 1.120142, 16.630589], [1.959738, 3.022827, 14.963399], [1.954521, 1.12209, 13.300397], [0.309809, 9.664435, 16.63224], [6.883074, 0.166786, 14.961142], [0.31055, 9.664195, 13.288126], [1.954486, 6.81603, 16.632382], [1.950044, 8.712377, 14.961129], [1.953337, 6.816165, 13.288927], [-2.978646, 9.66443, 16.62969], [0.315269, 5.870475, 14.96196], [-2.977595, 9.666911, 13.293356], [-1.333506, 6.816799, 16.629668], [-1.328241, 8.718447, 14.96051], [-1.335744, 6.815027, 13.292418], [10.176793, 3.96755, 16.632508], [-2.983873, 5.863425, 14.961456], [10.175716, 3.964306, 13.291732], [11.821672, 1.119015, 16.633354], [-1.340204, 3.014994, 14.964342], [11.822451, 1.117599, 13.298598], [6.888244, 3.967603, 16.629198], [10.182845, 0.171911, 14.963206], [6.888014, 3.967717, 13.289722], [8.533556, 1.119825, 16.629822], [8.537597, 3.020465, 14.961223], [8.533504, 1.117251, 13.293765], [6.88834, 9.664403, 16.632805], [0.305878, 0.167103, 14.964999], [6.891971, 9.665025, 13.293868], [8.532918, 6.815859, 16.63216], [-4.626804, 8.712277, 14.962015], [8.533245, 6.815596, 13.287729], [3.599524, 9.664273, 16.629773], [6.894521, 5.869765, 14.960419], [3.60273, 9.663565, 13.294276], [5.244905, 6.816807, 16.629382], [5.250745, 8.718227, 14.961593], [5.245835, 6.816569, 13.290821]]}}, "run_times": ["r²SCAN+rVV10 relaxation of a free sheet in VASP, on 9×9 k-points (3 atoms): 265 s on 16 vCPUs (Intel Xeon).", "r²SCAN and HSE06 bands of a free sheet in VASP, on 18×18 k-points (3 atoms): 206 s on 16 vCPUs (Intel Xeon).", "r²SCAN bands of a free sheet with spin–orbit coupling in VASP, on 36×36 k-points (3 atoms): 525 s on 16 vCPUs (AMD EPYC).", "r²SCAN+rVV10 relaxation of a free sheet in VASP, on 5×5 k-points (12 atoms): 2,702 s on 16 vCPUs (Intel Xeon).", "r²SCAN and HSE06 bands of a free sheet in VASP, on 6×6 k-points (12 atoms): 463 s on 60 vCPUs (Intel Xeon).", "r²SCAN bands of a free sheet with spin–orbit coupling in VASP, on 6×6 k-points (12 atoms): 241 s on 60 vCPUs (Intel Xeon).", "r²SCAN+rVV10 search for the stack's spacing in VASP, on 2×2 k-points (87 atoms): 1,480 s on 60 vCPUs (Intel Xeon).", "r²SCAN+rVV10 relaxation of the stack in VASP, on 2×2 k-points (87 atoms): 1,072 s on 60 vCPUs (Intel Xeon).", "r²SCAN+rVV10 energy and dipole of the stack in VASP, on 2×2 k-points (87 atoms): 669 s on 60 vCPUs (Intel Xeon).", "r²SCAN+rVV10 energy and dipole of the stack's lower sheet in VASP, on 2×2 k-points (39 atoms): 511 s on 60 vCPUs (Intel Xeon).", "r²SCAN+rVV10 energy and dipole of the stack's upper sheet in VASP, on 2×2 k-points (48 atoms): 802 s on 60 vCPUs (AMD EPYC)."]}